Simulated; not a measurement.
{"material": "amorphous Ni₅₀W₃₃B₁₇", "nominal_atomic_percent": {"B": 17.0, "Ni": 50.0, "W": 33.0}, "how_its_cells_were_made": "The learned potential PET-MAD-S 1.6 cooled 6 melts of about 100 atoms (starting temperature 4000 to 4400 K) at 110 to 120 K/ps, with its pressure corrected to DFT's, to 45% of their starting temperature, and then to 300 K in a few ps. VASP, in r²SCAN at one k-point, without spin, then relaxed each glass's atoms and volume at 0 K. So fast a quench leaves more disorder than a real glass has, and the composition may really crystallise or unmix.", "cell": "Number 6 of 6. One cell's values scatter about the glass's.", "atoms_in_the_cell": {"B": 18, "Ni": 52, "W": 34}, "structure": {"method": "A learned potential's quench, relaxed in r²SCAN by VASP.", "cubic_cell_side_angstrom": 10.617, "positions_angstrom": {"B": [[9.4, 5.51, 2.02], [7.04, 8.95, 3.6], [6.08, 3.16, 1.65], [9.63, 2.84, 9.74], [8.28, 9.54, 4.62], [2.26, 10.43, 7.35], [10.37, 9.87, 9.62], [8.51, 8.69, 0.13], [1.36, 7.28, 8.21], [9.69, 2.24, 6.4], [8.48, 3.3, 5.44], [3.05, 9.36, 10.06], [8.36, 7.8, 7.38], [4.04, 6.08, 2.65], [3.56, 1.88, 5.13], [6.75, 2.05, 8.38], [1.85, 4.91, 4.41], [2.69, 9.97, 2.54]], "Ni": [[8.15, 1.22, 5.55], [0.1, 1.14, 10.05], [6.01, 3.86, 8.54], [7.1, 7.69, 9.65], [9.59, 2.5, 1.41], [7.44, 7.61, 5.39], [10.19, 0.17, 2.47], [0.35, 5.53, 7.49], [10.38, 8.14, 7.4], [5.39, 4.27, 0.14], [7.68, 0.29, 3.22], [2.12, 6.41, 3.13], [5.09, 1.87, 9.73], [6.49, 0.53, 7.18], [6.52, 8.76, 7.66], [8.54, 6.83, 0.74], [8.46, 9.64, 6.55], [8.67, 1.34, 8.49], [7.62, 4.55, 1.6], [4.95, 6.13, 9.17], [9.57, 4.71, 0.06], [2.09, 1.57, 6.52], [3.76, 10.46, 5.86], [6.19, 1.22, 1.46], [4.79, 3.49, 4.87], [9.1, 6.39, 8.65], [1.15, 5.56, 9.57], [3.74, 5.8, 4.83], [6.69, 5.25, 5.01], [4.12, 1.88, 3.12], [10.33, 6.33, 3.72], [2.93, 6.14, 7.75], [5.55, 4.71, 2.81], [4.82, 4.88, 6.81], [6.1, 9.55, 5.36], [8.7, 9.4, 8.84], [2.88, 8.42, 7.11], [7.33, 5.32, 9.85], [7.77, 6.52, 3.09], [1.86, 2.8, 4.26], [9.78, 8.14, 5.1], [2.58, 7.45, 9.87], [4.89, 8.5, 10.07], [6.72, 3.1, 6.38], [1.22, 9.35, 5.88], [3.26, 4.23, 3.02], [8.83, 4.43, 3.68], [5.63, 1.25, 4.99], [10.03, 10.51, 4.91], [9.05, 6.0, 6.04], [1.48, 9.32, 8.79], [10.45, 7.84, 9.85]], "W": [[0.69, 4.25, 2.49], [3.55, 8.12, 1.6], [3.38, 3.91, 8.95], [0.63, 6.75, 1.21], [7.5, 2.78, 10.4], [5.73, 6.55, 1.0], [7.03, 2.74, 3.65], [6.63, 10.52, 9.69], [1.38, 6.8, 5.66], [6.53, 9.08, 1.42], [1.58, 1.43, 1.81], [1.2, 9.55, 0.75], [2.53, 1.15, 9.32], [2.51, 4.08, 6.41], [1.82, 0.43, 4.23], [8.68, 0.22, 0.58], [4.49, 2.16, 7.24], [1.11, 3.38, 0.06], [4.01, 0.17, 0.83], [8.69, 3.98, 7.84], [6.9, 6.03, 7.46], [4.93, 10.15, 3.27], [3.0, 5.41, 0.73], [10.56, 0.24, 7.42], [3.27, 8.42, 4.42], [5.56, 7.3, 3.7], [4.37, 10.2, 8.3], [4.93, 7.38, 6.4], [10.6, 4.13, 5.48], [9.98, 2.13, 3.9], [0.52, 2.91, 8.04], [0.89, 8.65, 3.29], [9.05, 8.59, 2.48], [3.65, 2.83, 0.94]]}}, "density": {"method": "The volume that VASP's r²SCAN gave after the learned potential's quench.", "known_error": "Against 31 measured amorphous metals it was 3% high on average, and its root-mean-square error in a change was 9%.", "g_per_cm3": 13.2}, "resistivity": {"method": "Calculated by the Kubo–Greenwood formula, in r²SCAN without spin, by our plane-wave PAW DFT code, at 500 eV on a shifted 3×3×3 mesh. The formula's delta function is broadened to a half-width of 0.1 eV at 1/e of its height. The conductivity is averaged over the axes. The structure is VASP's relaxed one, with no thermal motion, so the temperature enters only by the Fermi function. Spin–orbit coupling, localisation beyond the cell, and a real sample's impurities, voids and surfaces are left out.", "known_error": "It narrowly missed our bar on 93 measured amorphous metals with under 40% of Mn, Fe and Co. It was about 10% low on average, and the root-mean-square error of the logarithm was 26% (32% among films), against 53% for one constant. By a split made afterwards, the 71 that are based on transition metals give 21% against 28%, with 83% of clearly different pairs in the right order, where our bar is 85%. All ten that measure over 300 µΩ cm came out at 0.4 to 0.7 of that. Only one of the 93 held nitrogen, and none was a boride or phosphide of an early transition metal.", "cautions": ["Some of these results are doubtful; see the notes after them."], "at_300_k_microohm_cm": 162.0, "at_other_broadenings_microohm_cm": {"0.05 eV": 169.0, "0.2 eV": 157.0, "0.4 eV": 146.0}, "notes_on_the_results": {"cautions": ["In this cell, the program found no broadening at which the conductivity is level at 300 K.", "Among the checked alloys that were calculated at 100 to 200 µΩ cm, one constant did as well as this method (22%), so a small difference from another such alloy may not be real."]}}, "density_of_states": {"method": "Our sums over the same levels, in r²SCAN without spin, by our plane-wave PAW DFT code, each broadened by exp(−x²/s²) with s = 0.15 eV, and counting both spins.", "known_error": "It wasn't checked against measurements. A measured Sommerfeld coefficient is larger than the bare one, by the electrons' coupling to vibrations and spins.", "at_the_fermi_level_per_ev_and_atom": 0.64}, "run_times": ["r²SCAN ground state and Kubo–Greenwood sums in our DFT code (104 atoms): 203 s on 16 vCPUs (AMD EPYC)."]}